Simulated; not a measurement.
{"formula": "Rb2CePaTe4", "space_group": "P2/m", "property": "electric field gradients and quadrupole couplings", "method": {"name": "r²SCAN+rVV10", "program": "dft", "known_error": "In our tests on 74 crystals, none a known magnet or with a U, 83 quadrupole couplings lay typically 10% from the measured ones, but small ones can be far off, and in four salts with nearly degenerate d orbitals Fe's Mössbauer splittings were mostly 1.6 to 3 times too large."}, "notes": ["The gradients are for atoms at rest. Vzz is the tensor's principal value of largest size. A coupling is the size of eQVzz/h, for the isotope's tabulated quadrupole moment Q (Stone, IAEA, INDC(NDS)-0833, 2021). A site's number counts its element's sites in the structure's order.", "Spin–orbit coupling is left out, which can move the gradients at and beside Ce, Pa and Te. In our tests it moved some heavy elements' by next to nothing, and Bi's in Bi₂Se₃ by over half.", "The gradients are those of the magnetic state, whose order, uneven filling of the orbitals or slight distortion can give a site a gradient or an asymmetry that the structure's symmetry forbids. Where it makes a site's atoms differ, the largest is given. An NQR line leaves out the hyperfine field of that order, which would split it.", "The remaining notes are on the crystal's structure and ground state.", "Few compounds of Pa have been made, so a missing competing phase is likelier than usual.", "r²SCAN leaves the 4f electron of trivalent Ce at the Fermi level, which can make an insulator a metal. A partly filled 4f shell has several states in r²SCAN, and a calculation can end in one that is up to 0.1 eV per atom above the lowest.", "A partly filled 5f shell has several states in r²SCAN, and a calculation can end in one that is up to 0.1 eV per atom above the lowest, with another gap and another ranking of the magnetic orders. In our tests, r²SCAN's volumes for metals with moments on uranium, plutonium or americium ran from 6% too small to 15% too large.", "The ground state's moments on protactinium are the spins alone, without the orbital moments that spin–orbit coupling brings. The real moments on protactinium, and their order, may be quite different, and in many such metals they vanish.", "DFT can miss strong correlation in the 5f bands of protactinium, so the real states at the Fermi level may be quite different.", "r²SCAN+rVV10 can give a metal moments that are too large, or that the real one lacks, and can choose the wrong order."], "caution": "Some of these results are doubtful; see the notes after them.", "values": {"sites": {"Rb1": {"Vzz_1e21_V_per_m2": -2.89, "asymmetry": 0.06, "Vzz_axis": "at 46° to its shortest bond (to Te)", "isotope": "87Rb", "quadrupole_coupling_size_MHz": 9.32, "highest_NQR_line_MHz": 4.66}, "Rb2": {"Vzz_1e21_V_per_m2": -3.07, "asymmetry": 0.03, "Vzz_axis": "at 46° to its shortest bond (to Te)", "isotope": "87Rb", "quadrupole_coupling_size_MHz": 9.9, "highest_NQR_line_MHz": 4.95}, "Ce": {"Vzz_1e21_V_per_m2": null}, "Pa": {"Vzz_1e21_V_per_m2": null}, "Te1": {"Vzz_1e21_V_per_m2": -1.78, "asymmetry": 0.36}, "Te2": {"Vzz_1e21_V_per_m2": 1.59, "asymmetry": 0.1}}}, "structure": {"cell": {"a": 8.031, "b": 4.556, "c": 8.878, "beta": 106.99}, "sites": [["Rb", "1a", 0, 0, 0], ["Rb", "1e", 0.5, 0.5, 0], ["Ce", "1f", 0, 0.5, 0.5], ["Pa", "1g", 0.5, 0, 0.5], ["Te", "2m", 0.2425, 0, 0.7094], ["Te", "2n", 0.2673, 0.5, 0.2914]], "relaxed_in": "r²SCAN+rVV10", "starting_structure": "a calculated one from the Alexandria database"}, "ground_state": {"method": "r²SCAN+rVV10", "program": "dft", "energy_above_hull_meV_per_atom": 16, "magnetic_order": "ferromagnetic", "kind_of_order_is_decided_in_this_method": false}, "notes_on_the_results": {"notes": ["In 10²¹ V/m², Vzz comes out as −1.1 (asymmetry 0.10) at Ce and −6.18 (asymmetry 0.66) at Pa. That isn't given as a value, since the f shell may be partly filled, and this calculation can't be relied on for which of its orbitals are filled.", "At Te1 and Te2, a coarser mesh of k-points may change the gradient by up to a quarter, or by 0.04 × 10²¹ V/m² where it is small.", "The remaining notes are on the crystal's structure and ground state.", "The magnetic order is undecided, since an order that lay near or below parallel spins in rougher runs has no final run on this structure.", "Spin–orbit coupling takes the ground state's density of states at the Fermi level from 0.29 to 0.62 per eV per atom. So large a change may come from a sharp peak, and is then unreliable."]}, "run_times": {"this_property": ["r²SCAN+rVV10 single point with electric field gradients, with its SCF unconverged (16 atoms, 308 k-points, spin-polarised): 30 min on 16 vCPUs (Intel Xeon).", "r²SCAN+rVV10 single point with electric field gradients, 2 runs (16 atoms, spin-polarised): 4.0 min (144 k-points) and 6.2 min (308 k-points) on 16 vCPUs (AMD EPYC).", "Together these used 11 vCPU-hours."]}}